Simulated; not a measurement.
{"formula": "NaGaS3", "space_group": "P2_1", "property": "electric field gradients and quadrupole couplings", "method": {"name": "r²SCAN", "program": "dft", "known_error": "In our tests on 74 crystals, 83 quadrupole couplings of various elements lay typically 10% from the measured ones, and within 25% four times in five, though small ones can be far off."}, "notes": ["The gradients are for atoms at rest. Vzz is the tensor's principal value of largest size. A coupling is the size of eQVzz/h, for the isotope's tabulated quadrupole moment Q (Stone, IAEA, INDC(NDS)-0833, 2021). A site's number counts its element's sites in the structure's order.", "The remaining notes are on the crystal's structure and ground state.", "The gap in r²SCAN is typically 20 to 30% too narrow, by our tests."], "caution": "Some of these results are doubtful; see the notes after them.", "structure": {"cell": {"a": 4.927, "b": 6.56, "c": 7.477, "beta": 107.22}, "sites": [["Na", "2a", 0.2259, 0, 0.3028], ["Ga", "2a", 0.4294, 0.0501, 0.8533], ["S", "2a", 0.0166, 0.8876, 0.6784], ["S", "2a", 0.3219, 0.5856, 0.3641], ["S", "2a", 0.3319, 0.3877, 0.8825]], "relaxed_in": "r²SCAN", "starting_structure": "a calculated one from the Alexandria database"}, "values": {"sites": {"Na": {"Vzz_1e21_V_per_m2": 0.88, "asymmetry": 0.36, "isotope": "23Na", "quadrupole_coupling_size_MHz": 2.21, "highest_NQR_line_MHz": 1.13}, "Ga": {"Vzz_1e21_V_per_m2": -2.5, "asymmetry": 0.22, "Vzz_axis": "towards a neighbouring S", "isotope": "69Ga", "quadrupole_coupling_size_MHz": 10.4, "highest_NQR_line_MHz": 5.22}, "S1": {"Vzz_1e21_V_per_m2": 24.6, "asymmetry": 0.68, "isotope": "33S", "quadrupole_coupling_size_MHz": 41.4, "highest_NQR_line_MHz": 22.2}, "S2": {"Vzz_1e21_V_per_m2": 24.4, "asymmetry": 0.63, "isotope": "33S", "quadrupole_coupling_size_MHz": 41.0, "highest_NQR_line_MHz": 21.8}, "S3": {"Vzz_1e21_V_per_m2": 11.2, "asymmetry": 0.9, "isotope": "33S", "quadrupole_coupling_size_MHz": 18.9, "highest_NQR_line_MHz": 10.6}}}, "ground_state": {"method": "r²SCAN", "program": "dft", "energy_above_hull_meV_per_atom": 68, "magnetic_order": "none"}, "notes_on_the_results": {"notes": ["By Löwdin's projections, Ga's p orbital along the axis of Vzz holds 0.58 electrons, and the two across it 0.55 each on average. These counts move charge from anions to cations, so they compare only between sites with like neighbours, and to about 0.03 electron. In our tests an imbalance of under 0.2 electron followed the gradient poorly.", "Where the asymmetry is near 1, Vzz's sign and axis say little."]}, "run_times": {"this_property": ["r²SCAN single point with electric field gradients (10 atoms, 162 k-points): 10 s on 4 vCPUs (AMD EPYC).", "r²SCAN single point (10 atoms, 162 k-points): 13 s on 4 vCPUs (AMD EPYC).", "Together these used 92 vCPU-seconds."]}}